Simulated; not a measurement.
{"formula": "CuInS2", "space_group": "I-42d", "property": "barrier to an ion's migration", "of": {"ion": "Cu", "charge": 1, "mechanism": "vacancy", "path": "the easiest"}, "method": {"name": "HSE06 in a supercell, on paths from nudged elastic bands in the learned potential PET-MAD", "program": "The DFT code, with UPET 0.3.1 and ASE 3.30 for the paths", "known_error": "In our tests on 21 barriers of charged defects in insulators, nearly all of them vacancies, HSE06 missed the measured one by 0.16 eV on average and was too low in 17, where r²SCAN missed by 0.13 eV."}, "notes": ["The barrier is the least energy, above the lowest form of one isolated vacancy, at which the hops that were found join into an endless path. The energy to make the vacancy, its binding to other defects, and zero-point motion are left out.", "The supercell has 64 atoms and repeats every 11.0 Å, with the crystal's lattice held. The vacancy is made by removing Cu⁺, against a uniform background charge, so no polaron goes with it. The lattice is r²SCAN's, and HSE06's own could give another barrier. The potential has no notion of charge, so its own energies may be those of another charge.", "The potential's own figures and the size corrections come from structures that the learned potential PET-MAD relaxed and DFT didn't. The potential was trained on r²SCAN, and has no notion of charge.", "Each energy has its own size correction, for the strain between the defect and its periodic copies, which the potential finds in a cell of 320 atoms.", "HSE06 samples the supercell's whole zone with a mesh of 9 k-points.", "The search follows a limited number of forms and hops, and can miss a lower path.", "Fixed settings of the search for hops, unless a run says otherwise: BFGS relaxes the defect's forms to 0.015 eV/Å or for 150 steps, whichever comes first. Each hop is first relaxed halfway along, in up to 5 of the roomiest ways past the atoms in between. Only hops that may bear on a barrier, and a few more, get a band, by one of those ways. Another way gets one only if its middle lies below that band's top, so a lower way can be missed. A band starts with 5 to 9 images between its ends, and has springs of 1 eV/Å² and the improved tangent. FIRE moves it to 0.3 eV/Å or for 25 steps, and then, with its top image climbing and looser limits for the others, to 0.04 eV/Å or for 80 steps. A band that passes a resting place is split there. A top image that hasn't settled is then moved on its own, by BFGS. A hop is given up if its ends relax to other places, if over 0.12 eV/Å is left on its top image, or if an atom jumps over 2.2 Å between images. In a larger cell BFGS relaxes each form and saddle to 0.01 eV/Å or for 110 steps, with a saddle kept from moving along its unstable mode, or along its band if none is found. It counts as lost there if its fastest atom's distance to one of its 4 nearest neighbours changes by over 0.3 Å. Any band still running 120 minutes into the search is stopped, and so is any relaxation at 180 minutes.", "Fixed settings of the denser bands in PET-MAD: up to 12 hops that still have no saddle, and may decide the easiest path or the barrier that was asked for, get such bands from two starts, and keep the lower. Those have 7 to 35 images between their ends, whatever number the run has set, and springs of 5 eV/Å². FIRE moves them whole for up to 250 steps, and only then do their top images climb, by BFGS. They are given up 220 minutes into the search, and in this potential the search's other two limits on time are 180 minutes longer than usual.", "Fixed settings of DFT's correction of a hop: it takes up to 10 quasi-Newton steps, which start from the potential's force constants and move no atom over 0.2 Å. They end once the next is predicted to change the energy by under 0.02 eV, or 0.06 after the last that is allowed, and that change is added. A saddle whose first forces reach 0.15 eV/Å (rms) is also tested by a step off it, if any step is left. HSE06 takes its own such steps after the semilocal functional's, from that one's geometry and force constants wherever it has settled the cell.", "The remaining notes are on the crystal's structure and ground state.", "r²SCAN puts Cu's and Ag's filled d levels too high, so such a compound's gap is typically 0.6 to 1.1 eV too narrow, and can close."], "structure": {"cell": {"a": 5.522, "c": 11.131}, "sites": [["Cu", "4a", 0, 0, 0], ["In", "4b", 0, 0, 0.5], ["S", "8d", 0.2217, 0.25, 0.125]], "relaxed_in": "r²SCAN", "starting_structure": "a measured one from the Crystallography Open Database"}, "values": {"barrier_eV": 1.14, "path_crosses_the_crystal": "in all three directions", "hops_calculated_in_DFT": [{"between": "two Cu sites", "length_Å": 3.92, "direction": "along ⟨201⟩", "saddle_above_the_lowest_form_eV": 1.14}, {"between": "two Cu sites", "length_Å": 5.52, "direction": "along a", "saddle_above_the_lowest_form_eV": 1.37}], "neighbours_of_the_moving_ion": {"at_the_limiting_saddle": "3 S at 2.21 to 2.40 Å and 1 In at 2.82 Å", "nearest_other_atom_there": "S at 3.28 Å", "nearest_S_there_had_they_not_moved": "1.90 to 2.51 Å", "nearest_S_when_it_is_on_its_lattice_site": "4 at 2.31 Å"}, "size_correction_in_the_barrier_eV": 0.0, "by_the_learned_potential_alone": {"barrier_eV": 1.11, "energies_along_the_limiting_hop_without_size_correction_eV": [0.0, 0.13, 0.41, 0.93, 1.12, 0.99, 0.46, 0.13, 0.0], "limiting_hop_bows_by_Å": 1.0}}, "ground_state": {"method": "r²SCAN", "program": "dft", "energy_above_hull_meV_per_atom": 0, "magnetic_order": "none"}, "notes_on_the_results": {"notes": ["For comparison, r²SCAN by the DFT code puts the limiting saddle 1.17 eV above the same form of the vacancy, with the same correction for the cell's size, where HSE06 has 1.14. r²SCAN's forces were already small for the vacancy and the saddle, which it left as the potential had relaxed them.", "On the vacancy as the potential had relaxed it, HSE06 found forces of 0.26 eV/Å (rms), and took 1 step, which moved atoms by up to 0.04 Å. On the saddle as the potential had relaxed it, HSE06 found forces of 0.26 eV/Å (rms), and took 1 step, which moved atoms by up to 0.17 Å.", "In the supercell the potential has 1.12 eV for the saddle that limits its own easiest path, and on the same structures, with no atom moved, a second potential, PET-OMat, has 1.15 eV."]}, "run_times": {"this_property": ["HSE06 single point (8 atoms, 75 k-points): 15 s on 16 vCPUs (AMD EPYC).", "HSE06 single point, 9 runs (63 atoms, 9 k-points, charged cell): 85 s to 2.8 min each on 32 vCPUs (AMD EPYC), summing to 19 min.", "r²SCAN single point (8 atoms, 75 k-points): 6 s on 4 vCPUs (AMD EPYC).", "r²SCAN single point, 3 runs (63 atoms, 9 k-points, charged cell): 22 to 33 s each on 16 vCPUs (AMD EPYC), summing to 83 s.", "The learned potential PET-MAD, relaxations and nudged elastic bands for a vacancy's hops, then single points of the smaller cell in PET-OMat (63 atoms, at least 2 paths, minima and saddles relaxed again with 319 atoms): 3.2 min on 16 vCPUs (AMD EPYC).", "The learned potential PET-MAD, finite-difference Hessian to precondition DFT's steps, 3 runs (63 atoms): 41 to 46 s each on 4 vCPUs, summing to 2.2 min.", "Together these used 12 vCPU-hours."]}}